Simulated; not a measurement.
{"formula": "RbOsH2Cl8", "space_group": "P-1", "property": "Mössbauer parameters", "of": {"nucleus": "189Os"}, "method": {"name": "r²SCAN+rVV10", "program": "dft", "known_error": "These runs use the DFT code's usual PAW data, as the ground state did."}, "notes": ["The parameters are for atoms at rest. Velocities are for the γ ray of 36.2 keV. The coupling is eQVzz, for the ground level's tabulated quadrupole moment Q of +860 mb (Stone, IAEA, INDC(NDS)-0833, 2021).", "The hyperfine field rests on the calculated magnetic order, leaves out its orbital and dipolar parts, which can be as large, and isn't given as a value. It has hardly been tested at this nucleus, and may be several times off.", "The isomer shift is against a source of ¹⁸⁹Ir, from the density at the nucleus by a straight line that is fitted to the measured shifts of 5 sites. So few sites, none of them in an alloy, make the known error itself unsure, and three of them are complex ions, which we calculated in salts of our own choice. We haven't compared this nucleus's calculated couplings with measured ones.", "Spin–orbit coupling is left out, which can move the gradients at and beside Os. In our tests it moved some heavy elements' by next to nothing, and Bi's in Bi₂Se₃ by over half.", "The gradients are those of the magnetic state, whose order, uneven filling of the orbitals or slight distortion can give a site a gradient or an asymmetry that the structure's symmetry forbids.", "The gradient at Os depends on how its open d shell is filled, which spin–orbit coupling, left out here, can change. In our tests on four salts of Fe with nearly degenerate d orbitals, the splittings were mostly 1.6 to 3 times too large.", "Where the asymmetry is near 1, the signs and Vzz's axis say little.", "The remaining notes are on the crystal's structure and ground state.", "Without a U, the gap in r²SCAN+rVV10 of a compound with moments on an open d shell can be several times too narrow.", "With spin–orbit coupling a gap in r²SCAN+rVV10 is usually too narrow, so it needn't be nearer the real one than the gap without.", "The magnetic orders were compared without spin–orbit coupling, which is strong on Os, and can change which is lowest.", "r²SCAN+rVV10 can choose the wrong magnetic order, or give one to a crystal that really has none."], "caution": "The crystal's structure or ground state is in some doubt; see the notes after the results.", "structure": {"cell": {"a": 6.077, "b": 7.825, "c": 6.203, "alpha": 74.03, "beta": 81.41, "gamma": 82.26}, "sites": [["Rb", "1a", 0, 0, 0], ["Os", "1g", 0, 0.5, 0.5], ["H", "2i", 0.3892, 0.2775, 0.1823], ["Cl", "2i", 0.1071, 0.76, 0.5415], ["Cl", "2i", 0.2096, 0.5476, 0.1472], ["Cl", "2i", 0.3044, 0.3418, 0.6658], ["Cl", "2i", 0.4506, 0.1071, 0.2152]], "relaxed_in": "r²SCAN+rVV10", "starting_structure": "a calculated one from the Alexandria database"}, "values": {"sites": {"Os": {"isomer_shift_mm_per_s": 0.13, "quadrupole_coupling_mm_per_s": 4.44, "Vzz_1e21_V_per_m2": 6.24, "asymmetry": 0.97, "contact_hyperfine_field_T": null}}}, "ground_state": {"method": "r²SCAN+rVV10", "program": "dft", "energy_above_hull_meV_per_atom": 10, "magnetic_order": "antiferromagnetic"}, "notes_on_the_results": {"notes": ["At Os the asymmetry is so near 1 that the quadrupole coupling and Vzz have no sign.", "At Os the calculation gives a contact hyperfine field of size 71.9 T.", "By Löwdin's projections in the DFT code, Os's d orbitals hold 6.14 electrons, and dxy + dx²−y² − (dxz + dyz)/2 − dz² is +0.02, with z along the axis of Vzz. These counts move charge from anions to cations, so they compare only between sites with like neighbours, and to about 0.03 electron. A positive imbalance makes Vzz more positive, but uneven p orbitals, which aren't counted, often outweigh it.", "The remaining notes are on the crystal's structure and ground state.", "The crystal's relaxation moved far from the starting structure.", "The crystal's strongest bonds, judged by their lengths, formed layers before its relaxation, and now form a three-dimensional network."]}, "run_times": {"this_property": ["r²SCAN+rVV10 single point with electric field gradients (24 atoms, 72 k-points, spin-polarised): 29 s on 16 vCPUs (Intel Xeon).", "r²SCAN+rVV10 single point (24 atoms, 72 k-points, spin-polarised): 52 s on 16 vCPUs (Intel Xeon).", "Together these used 22 vCPU-minutes."]}}